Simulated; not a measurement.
{"formula": "Sr12Ga6Sn", "space_group": "Im-3", "property": "Mössbauer parameters", "of": {"nucleus": "119Sn"}, "method": {"name": "r²SCAN", "program": "dft", "known_error": "In our tests its isomer shifts missed 27 measured ones by 0.12 mm/s on average, and its splittings were typically a quarter off, and too large for tin(II)."}, "notes": ["The parameters are for atoms at rest. Velocities are for the γ ray of 23.87 keV.", "The hyperfine field rests on the calculated magnetic order, leaves out its orbital and dipolar parts, and isn't given as a value. At Sb in Pd₂MnSb it was 15% too large (Phys. Rev. C 13, OSTI 7362589).", "The isomer shift is against CaSnO₃ or SnO₂, from the density at the nucleus by a straight line that is fitted to the measured shifts of 27 sites. How well it ranks similar crystals hasn't been tested.", "The values leave out spin–orbit coupling."], "caution": "The crystal's structure or ground state is in some doubt; see the notes after the results.", "structure": {"cell": {"a": 11.163}, "sites": [["Sr", "24g", 0, 0.1856, 0.2969], ["Ga", "12e", 0.1125, 0, 0.5], ["Sn", "2a", 0, 0, 0]], "relaxed_in": "r²SCAN", "starting_structure": "a calculated one from the Alexandria database"}, "values": {"sites": {"Sn": {"isomer_shift_mm_per_s": 1.88, "quadrupole_splitting_mm_per_s": 0, "contact_hyperfine_field_T": null}}}, "ground_state": {"method": "r²SCAN", "program": "dft", "energy_above_hull_meV_per_atom": 79, "magnetic_order": "ferromagnetic"}, "notes_on_the_results": {"notes": ["At Sn the calculation gives a contact hyperfine field of +4.0 T, counted as positive along the crystal's net spin moment.", "By Löwdin's projections, Sn's valence shell holds 1.41 s and 3.35 p electrons. These counts move charge from anions to cations, so they compare only between sites with like neighbours, and to about 0.03 electron. In a few test crystals an s electron was worth about +3.6 mm/s of shift, and a p electron −0.4.", "The remaining notes are on the crystal's structure and ground state.", "DFT often gives a metal weak moments that the real one lacks, so this one's may not be real."]}, "run_times": {"this_property": ["r²SCAN single point with electric field gradients, 2 runs (19 atoms, spin-polarised): 58 s (5×5×5 k-mesh) and 87 s (256 k-points) on 16 vCPUs (Intel Xeon).", "r²SCAN single point (19 atoms, 5×5×5 k-mesh, spin-polarised): 49 s on 16 vCPUs (Intel Xeon).", "Together these used 52 vCPU-minutes."]}}